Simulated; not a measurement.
{"formula": "La2Pt6BSb", "space_group": "Cm", "property": "Mössbauer parameters", "of": {"nucleus": "121Sb"}, "method": {"name": "r²SCAN", "program": "dft", "known_error": "In our tests its isomer shifts missed 16 measured ones by 0.5 mm/s on average, and its quadrupole couplings missed 83 measured ones of various elements, three of them Sb's, by 10% in the median."}, "notes": ["The parameters are for atoms at rest. Velocities are for the γ ray of 37.13 keV. The coupling is eQVzz, for the ground level's tabulated quadrupole moment Q of −543 mb (Stone, IAEA, INDC(NDS)-0833, 2021).", "The isomer shift is against InSb, from the density at the nucleus by a straight line that is fitted to the measured shifts of 16 sites. In our tests that line put InSb itself at +0.47 mm/s, and not at zero. How well it ranks similar crystals hasn't been tested.", "Spin–orbit coupling is left out, which can move the gradients at and beside Pt and Sb. In our tests it moved some heavy elements' by next to nothing, and Bi's in Bi₂Se₃ by over half."], "structure": {"cell": {"a": 12.05, "b": 5.68, "c": 7.189, "beta": 126.6}, "sites": [["La", "2a", 0, 0, 0], ["La", "2a", 0.4475, 0, 0.5176], ["Pt", "2a", 0.0141, 0, 0.5855], ["Pt", "2a", 0.4837, 0, 0.1261], ["Pt", "4b", 0.1981, 0.2507, 0.525], ["Pt", "4b", 0.2327, 0.2557, 0.9462], ["B", "2a", 0.2935, 0, 0.7956], ["Sb", "2a", 0.7499, 0, 0.2708]], "relaxed_in": "r²SCAN", "starting_structure": "a calculated one from the Alexandria database"}, "values": {"sites": {"Sb": {"isomer_shift_mm_per_s": 3.02, "quadrupole_coupling_mm_per_s": 1.49, "Vzz_1e21_V_per_m2": -3.39, "asymmetry": 0.29, "Vzz_axis": "at 56° to its shortest bond (to Pt)"}}}, "ground_state": {"method": "r²SCAN", "program": "dft", "energy_above_hull_meV_per_atom": 70, "magnetic_order": "none"}, "notes_on_the_results": {"notes": ["By Löwdin's projections, Sb's valence shell holds 1.49 s and 3.44 p electrons, of which the p orbital along the axis of Vzz holds 1.16 electrons, and the two across it 1.14 each on average. These counts move charge from anions to cations, so they compare only between sites with like neighbours, and to about 0.03 electron. In our tests an imbalance of under 0.2 electron followed the gradient poorly. In a few test crystals an s electron was worth about −19 mm/s of shift, and a p electron +1."]}, "run_times": {"this_property": ["r²SCAN single point with electric field gradients, 2 runs (10 atoms): 68 s (2,025 k-points) and 79 s (1,089 k-points) on 16 vCPUs.", "r²SCAN single point (10 atoms, 480 k-points): 16 s on 16 vCPUs (AMD EPYC).", "Together these used 43 vCPU-minutes."]}}